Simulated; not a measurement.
{"formula": "SrAg2In", "space_group": "Pnma", "property": "Bader charges", "method": {"name": "r²SCAN, with Bader's analysis of the density", "program": "our DFT code", "known_error": "In our tests on over 100 crystals, our DFT code's and VASP's mean charges of an element differed by 0.01 e in the median, and by about 0.3 e at most, in perchlorates, where our DFT code's match a calculation with all the electrons."}, "notes": ["A Bader charge is not an oxidation state: in a salt it's usually smaller, and in an alloy it also counts how the atoms share the space.", "Our own script averages the atoms' charges, and gives any maximum of the density on a bond between two like atoms of a non-metal or metalloid to those atoms.", "Electrons between the atoms, as in an electride, count as an atom's unless the density has a maximum there."], "structure": {"cell": {"a": 8.135, "b": 7.437, "c": 6.692}, "sites": [["Sr", "4c", 0.0221, 0.25, 0.156], ["Ag", "8d", 0.1723, 0.0571, 0.5704], ["In", "4c", 0.3667, 0.25, 0.8376]], "relaxed_in": "r²SCAN", "starting_structure": "a calculated one from the Alexandria database"}, "values": {"mean_charges_e": {"Sr": 1.39, "Ag": -0.65, "In": -0.09}, "mean_basin_volumes_Å3": {"Sr": 21.0, "Ag": 27.1, "In": 26.0}}, "ground_state": {"method": "r²SCAN", "program": "our DFT code", "energy_above_hull_meV_per_atom": 41, "magnetic_order": "none"}, "run_times": {"this_property": ["Our DFT code, r²SCAN single point with Bader charges (16 atoms, 240 k-points): 24 s on 16 vCPUs (AMD EPYC)."]}}